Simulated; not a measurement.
{"formula": "Ca2HfVO6", "space_group": "P2_1/c", "property": "band gap", "method": {"name": "HSE06, without phonons or spin–orbit coupling, but for the values that name the coupling", "program": "dft", "known_error": "In our tests on seven magnetic oxides of Ti or V, HSE06's gap was 0.9 to 2.2 eV wider than the measured one."}, "notes": ["The least direct gap is taken within one spin.", "Excitations within a partly filled d shell can absorb light far below this gap.", "That is with the moments along c, and is only an estimate, since a magnet's band edges may be other states in the two methods.", "Coordinates of k are in the reciprocal axes of the conventional cell.", "The remaining notes are on the crystal's structure and ground state.", "r²SCAN+U can choose the wrong magnetic order, or give one to a crystal that really has none.", "A U can give moments to a compound with one d electron that really has none, as it does the metal SrVO₃, and VO₂, whose ions really pair."], "values": {"band_gap_eV": 2.52, "gap_type": "indirect", "valence_top_at": "zone-boundary point k = (0.5, 0, 0)", "conduction_bottom_at": "Γ", "least_direct_gap_eV": 2.59, "least_direct_gap_at": "zone-boundary point k = (0, 0, 0.5)", "band_gap_with_spin_orbit_eV": 2.52, "sizes_of_the_largest_moments_within_atomic_spheres_μB": {"V": 0.79}}, "structure": {"cell": {"a": 5.431, "b": 5.534, "c": 9.508, "beta": 124.76}, "sites": [["Ca", "4e", 0.259, 0.0457, 0.7494], ["Hf", "2a", 0, 0, 0], ["V", "2d", 0.5, 0, 0.5], ["O", "4e", 0.1696, 0.0268, 0.2559], ["O", "4e", 0.2568, 0.6996, 0.0469], ["O", "4e", 0.354, 0.2185, 0.0441]], "relaxed_in": "r²SCAN+U (U = 1 eV on V)", "starting_structure": "a calculated one from the Alexandria database"}, "ground_state": {"method": "r²SCAN+U", "program": "dft", "energy_above_hull_meV_per_atom": 26, "band_gap_eV": 0.9, "band_gap_with_spin_orbit_eV": 0.9, "magnetic_order": "ferromagnetic"}, "notes_on_the_results": {"notes": ["Both edges belong to the majority spin.", "Spin–orbit coupling doesn't change the gap in r²SCAN+U on this structure, and so is taken not to change HSE06's."]}, "run_times": {"this_property": ["HSE06 single point with band energies (20 atoms, 36 k-points, bands at 8 k-points, spin-polarised): 1.7 min on 16 vCPUs (AMD EPYC)."]}}